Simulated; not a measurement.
{"property": "hyperfine couplings of a paramagnetic defect, as ESR and ENDOR would see them", "host": "hafnon, HfSiO₄", "formula": "HfSiO4", "defect": "a vacancy of Si", "symbol": "v_Si", "charge": -3, "spin_S": "1/2", "method": "Every coupling is calculated by DFT, and not measured, in the plane-wave PAW program VASP 6.6.1 (a patched build), with the tensors as in Szász, Hornos, Marsman and Gali (Phys. Rev. B 88, 075202). Each is under its method's name: the screened hybrid HSE06; DD-PBE0, an unscreened hybrid with a share of 1/ε∞ = 0.269 of exact exchange (with ε∞ from r²SCAN in our DFT code); the meta-GGA r²SCAN; or the GGA PBEsol. With less exact exchange a trapped carrier tends to spread further. The cell has 180 sites, on r²SCAN's lattice from our DFT code, with the Γ point alone, a cutoff of 400 eV and the PAW files Hf_sv, O and Si_GW. The starting structure and the spin came from an earlier search over sites, shapes and spins, in r²SCAN and HSE06 in our DFT code. HSE06 relaxed it at that spin, aiming at forces under 0.05 eV/Å. Each method was then made self-consistent at that one structure and spin, from HSE06's orbitals. The contact term includes VASP's perturbative term for the core's polarisation at O, which VASP finds with a GGA's potential in every method. It leaves out the frozen core's polarisation at Hf and Si. No quadrupole coupling is given for Hf, as the field gradient there depends too much on the PAW file or on spin–orbit coupling. The calculation is scalar-relativistic, with no spin–orbit coupling, and so has no g shift and no orbital term. It has no vibrations either. Nuclear spins, moments and abundances are from EasySpin's table, after Stone (IAEA INDC(NDS)-0658 and 0650).", "lab_check": "For nuclei other than transition-metal guests' own, the method passed its check against 73 measured couplings of 45 centres: HSE06's median error in a coupling's size was 7%, with 65 within 30%. DD-PBE0's was 7%, r²SCAN's 10% and PBEsol's 19%. HSE06's median error in 16 measured quadrupole couplings' sizes was 8%, and 58 of 71 centres had the point group of their source's model. Signs weren't checked, and many of the measured values were read from abstracts or from others' tables. Another 8 measured centres have no finished calculation.", "known_error": "In tests in HSE06 on a few centres, the largest coupling of the atom with the most spin changed by up to 7% in a cell twice as large (5 centres, in SiC, AlN, Si₃N₄ and HfO₂), by up to 3% with a higher cutoff and finer grids (9 centres), and by under 1% when relaxed further (10). In the first two of those tests, weaker couplings changed by up to 11% and 6%. All of those were at the Γ point. For five more centres in smaller cells of InGaZnO₄, In₂O₃ and ZnO, three of them at a mean-value point, the higher cutoff and finer grids changed none by over 4%. In narrower gaps the spin reaches further, and the errors are larger: for Se⁺ in Si, in PBEsol, 512 sites on a mesh changed the nearest Si's coupling by about 20%, and a weaker one by over a factor of two. Each PAW file was tested on a few small radicals or free ions, against all-electron X2C in PySCF in the same functional, with the coupling's operator by our own code. Each isotope below has VASP's error in a for the worst test with s-like spin, and for the worst with pure p or d spin, whose a comes from polarisation alone, where there was such a test. Those errors are percentages of the all-electron HSE06 value, and a positive one lies on the side away from zero. With p or d spin, much of r²SCAN's and PBEsol's difference from HSE06 in a is this error in the core's treatment, so b and the atoms' spins compare the functionals more fairly. The field gradients weren't tested in that way. Quadrupole couplings of B, Zn, Ga, Ge and In may be somewhat off. Searching 61 defects again, with three times the random moves, found a lower state at 7 of their 183 stable charges (4%).", "definitions": "Couplings are for H = S·A·I, with the state's whole spin S, and include the sign of the isotope's magnetic moment. The isotropic part a is the contact term. The axial part b is half of the dipolar principal value of largest size, so an axial tensor has a + 2b along its axis and a − b across it. At g = 2, 28.0 MHz splits a line by 1 mT. Vzz is the electric field gradient's principal value of largest size, and η is |Vxx − Vyy|/|Vzz|. In the methods other than HSE06, b and Vzz are from the principal values whose axes lie nearest to HSE06's. An atom's spin is the net spin, in electrons, of all the space that is nearer to it than to any other atom, so a vacancy's is shared among its neighbours. The parts by angular momentum are those within its PAW sphere, which misses much of a diffuse orbital and can take in some of a neighbour's. Places are in Å from the defect's middle. They and the axes are in the Cartesian frame of the primitive cell below. A small v is a vacancy.", "notes": ["In the search this charge was never the lowest, at any Fermi level in the gap, so it would be seen only out of equilibrium, as after light or irradiation."], "structure_in_HSE06": {"in_words": "A 4-fold site of Si is empty.", "atoms_as_element_x_y_z_spin": ["O 0.04 -1.31 1.12 0.01", "O 0.05 1.31 1.12 0.01", "O -1.29 0.00 -1.25 0.01", "O 1.31 0.00 -1.28 0.87", "Hf 0.01 0.00 2.59 0.00", "Hf -0.13 0.00 -2.84 -0.01"]}, "spin_on_all_atoms_by_element": {"HSE06": {"Hf": -0.01, "O": 1.0, "Si": 0.01}, "DD-PBE0": {"Hf": -0.01, "O": 1.0, "Si": 0.01}, "r²SCAN": {"Hf": -0.01, "O": 1.0, "Si": 0.01}, "PBEsol": {"Hf": -0.01, "O": 0.99, "Si": 0.01}}, "isotopes": {"¹⁷O": {"I": "5/2", "γ/2π_MHz/T": -5.774, "Q_barn": -0.0256, "natural_abundance_percent": 0.038, "tests_on_radicals": {"with s-like spin": {"all_electron_a_in_HSE06_MHz": -275, "VASP's_error_percent": {"HSE06": 3, "r²SCAN": 15, "PBEsol": 6}}, "with pure p spin": {"all_electron_a_in_HSE06_MHz": -58.8, "VASP's_error_percent": {"HSE06": 5, "r²SCAN": 69, "PBEsol": 19}}, "VASP's_error_in_b_in_HSE06_percent": 2}}, "²⁹Si": {"I": "1/2", "γ/2π_MHz/T": -8.465, "natural_abundance_percent": 4.6832, "tests_on_radicals": {"with s-like spin": {"all_electron_a_in_HSE06_MHz": -416, "VASP's_error_percent": {"HSE06": 1, "r²SCAN": -5, "PBEsol": 2}}, "with pure p spin": {"all_electron_a_in_HSE06_MHz": -145, "VASP's_error_percent": {"HSE06": 3, "r²SCAN": -15, "PBEsol": 8}}, "VASP's_error_in_b_in_HSE06_percent": -1}}, "¹⁷⁷Hf": {"I": "7/2", "γ/2π_MHz/T": 1.728, "Q_barn": 3.37, "natural_abundance_percent": 18.6, "tests_on_radicals": {"with pure d spin": "none", "with s-like spin": {"all_electron_a_in_HSE06_MHz": 511, "VASP's_error_percent": {"HSE06": 10, "r²SCAN": 10, "PBEsol": 12}}, "VASP's_error_in_b_in_HSE06_percent": -7}}}, "about_the_shells": "No symmetry was imposed on the runs. The approximate point group has those of the crystal's operations that keep the nearby atoms within 0.07 Å (0.2 Å in a flexible network, if its bonds match), and the main spins and their couplings within 15%, in HSE06 or on a mesh if one was run. Spins and tensors are averaged over it, since the supercell and its k-point often have less symmetry than the defect. Where they split like nuclei by more than that, the group found is too low. A shell is the nuclei of one element that lie about as far from the defect's middle and whose principal values match within about 5% of the largest, by symmetry or by chance. Its values are their mean, and its place, neighbours and axis are those of one of them. Only the defect's own atoms, those with the most spin and the most strongly coupled are given, and none that lies nearly as close to the defect's image in the next cell. The values are for one frozen structure, whose spin can be gathered on fewer atoms than ESR finds. A real centre that hops or tunnels between like distortions shows their average, and one on another of the host's sites may differ.", "approximate_point_group": "Cs", "shells": [{"nucleus": "¹⁷O", "count": 1, "role": "the one with the most spin in HSE06", "place_Å": "1.31 0.00 -1.28", "neighbours": "2 Hf at 2.05 to 2.13 Å and 1 O at 2.22 Å", "spin_on_each_atom": {"HSE06": 0.868, "DD-PBE0": 0.874, "r²SCAN": 0.832, "PBEsol": 0.736}, "spin_in_its_sphere_in_HSE06": {"s": 0.015, "p": 0.707}, "isotropic_a_MHz": {"HSE06": -69.2, "DD-PBE0": -70.5, "r²SCAN": -119, "PBEsol": -48.4}, "core's_part_of_a_in_HSE06_MHz": 112, "axial_b_MHz": {"HSE06": -130, "DD-PBE0": -131, "r²SCAN": -127, "PBEsol": -110}, "principal_values_in_HSE06_MHz": [-330, 62.4, 60.1], "axis_of_b_in_HSE06": "-0.39 0.00 0.92", "quadrupole_coupling_eQVzz/h_MHz": {"HSE06": -14.6, "DD-PBE0": -14.7, "r²SCAN": -13.8, "PBEsol": -11.6}, "η_in_HSE06": 0.27}, {"nucleus": "¹⁷O", "count": 1, "place_Å": "2.07 0.00 -3.36", "from_the_nearest_atom_with_the_most_spin_Å": 2.22, "neighbours": "1 Si at 1.62 Å and 2 Hf at 2.26 Å", "spin_on_each_atom": {"HSE06": 0.08, "DD-PBE0": 0.078, "r²SCAN": 0.086, "PBEsol": 0.101}, "spin_in_its_sphere_in_HSE06": {"s": 0.01, "p": 0.066}, "isotropic_a_MHz": {"HSE06": -80.4, "DD-PBE0": -80.6, "r²SCAN": -82.9, "PBEsol": -72.4}, "core's_part_of_a_in_HSE06_MHz": 9.67, "axial_b_MHz": {"HSE06": -13.3, "DD-PBE0": -13.0, "r²SCAN": -14.4, "PBEsol": -15.9}, "principal_values_in_HSE06_MHz": [-107, -67.2, -66.9], "axis_of_b_in_HSE06": "-0.24 0.00 0.97", "quadrupole_coupling_eQVzz/h_MHz": {"HSE06": -3.89, "DD-PBE0": -3.86, "r²SCAN": -3.82, "PBEsol": -3.96}, "η_in_HSE06": 0.87}, {"nucleus": "²⁹Si", "count": 1, "place_Å": "3.26 -0.01 -4.46", "from_the_nearest_atom_with_the_most_spin_Å": 3.73, "neighbours": "4 O at 1.62 to 1.63 Å", "spin_on_each_atom": {"HSE06": 0.01, "DD-PBE0": 0.009, "r²SCAN": 0.01, "PBEsol": 0.011}, "spin_in_its_sphere_in_HSE06": {"s": 0.003, "p": 0.006, "d": 0.002}, "isotropic_a_MHz": {"HSE06": -25.9, "DD-PBE0": -25.8, "r²SCAN": -28.0, "PBEsol": -28.9}, "axial_b_MHz": {"HSE06": -2.82, "DD-PBE0": -2.77, "r²SCAN": -2.96, "PBEsol": -3.17}, "principal_values_in_HSE06_MHz": [-31.5, -23.2, -23.0], "axis_of_b_in_HSE06": "0.84 0.00 -0.54"}, {"nucleus": "¹⁷O", "count": 1, "place_Å": "-1.29 0.00 -1.25", "from_the_nearest_atom_with_the_most_spin_Å": 2.6, "neighbours": "2 Hf at 1.91 to 1.97 Å", "spin_on_each_atom": {"HSE06": 0.014, "DD-PBE0": 0.014, "r²SCAN": 0.02, "PBEsol": 0.03}, "spin_in_its_sphere_in_HSE06": {"s": 0.001, "p": 0.014}, "isotropic_a_MHz": {"HSE06": -7.14, "DD-PBE0": -7.14, "r²SCAN": -7.88, "PBEsol": -6.95}, "core's_part_of_a_in_HSE06_MHz": 2.11, "axial_b_MHz": {"HSE06": -3.07, "DD-PBE0": -2.96, "r²SCAN": -3.87, "PBEsol": -5.13}, "principal_values_in_HSE06_MHz": [-13.3, -4.23, -3.9], "axis_of_b_in_HSE06": "1.00 0.00 0.01", "quadrupole_coupling_eQVzz/h_MHz": {"HSE06": 2.11, "DD-PBE0": 2.12, "r²SCAN": 2.1, "PBEsol": 1.97}, "η_in_HSE06": 0.04}, {"nucleus": "¹⁷⁷Hf", "count": 1, "place_Å": "3.35 0.00 -1.50", "from_the_nearest_atom_with_the_most_spin_Å": 2.05, "neighbours": "8 O at 2.05 to 2.26 Å", "spin_on_each_atom": {"HSE06": -0.004, "DD-PBE0": -0.004, "r²SCAN": -0.005, "PBEsol": -0.002}, "spin_in_its_sphere_in_HSE06": {"p": 0.001, "d": -0.005}, "isotropic_a_MHz": {"HSE06": -9.02, "DD-PBE0": -8.86, "r²SCAN": -8.94, "PBEsol": -7.21}, "axial_b_MHz": {"HSE06": 2.54, "DD-PBE0": 2.54, "r²SCAN": 2.46, "PBEsol": 2.47}, "principal_values_in_HSE06_MHz": [-11.7, -11.4, -3.94], "axis_of_b_in_HSE06": "1.00 0.00 -0.09"}, {"nucleus": "¹⁷⁷Hf", "count": 1, "place_Å": "-3.18 0.00 -1.53", "from_the_nearest_atom_with_the_most_spin_Å": 4.5, "neighbours": "8 O at 1.91 to 2.35 Å", "spin_on_each_atom": {"HSE06": 0.001, "DD-PBE0": 0.001, "r²SCAN": 0.002, "PBEsol": 0.003}, "spin_in_its_sphere_in_HSE06": {"d": 0.002}, "isotropic_a_MHz": {"HSE06": 4.38, "DD-PBE0": 4.18, "r²SCAN": 6.34, "PBEsol": 9.12}, "axial_b_MHz": {"HSE06": 0.5, "DD-PBE0": 0.47, "r²SCAN": 0.68, "PBEsol": 1.11}, "principal_values_in_HSE06_MHz": [5.38, 3.91, 3.83], "axis_of_b_in_HSE06": "0.97 0.00 0.25"}, {"nucleus": "¹⁷⁷Hf", "count": 1, "place_Å": "-0.13 0.00 -2.84", "from_the_nearest_atom_with_the_most_spin_Å": 2.13, "neighbours": "8 O at 1.97 to 2.42 Å", "spin_on_each_atom": {"HSE06": -0.006, "DD-PBE0": -0.006, "r²SCAN": -0.007, "PBEsol": -0.006}, "spin_in_its_sphere_in_HSE06": {"d": -0.007}, "isotropic_a_MHz": {"HSE06": 0.72, "DD-PBE0": 0.54, "r²SCAN": 0.64, "PBEsol": 2.63}, "axial_b_MHz": {"HSE06": 1.47, "DD-PBE0": 1.45, "r²SCAN": 1.4, "PBEsol": 1.58}, "principal_values_in_HSE06_MHz": [3.67, -1.16, -0.34], "axis_of_b_in_HSE06": "0.54 0.00 0.84"}], "agreement_between_methods": {"about": "Each is against HSE06. The overlap is 1 − Σ|s − s′|/Σ(|s| + |s′|) over all atoms, and is 1 where their spins are the same. The counts and the mean are over the shells above that have a principal value of 5 MHz or more in HSE06, and the mean is of the changes' sizes, in the principal value whose axis lies nearest to that of HSE06's largest. DD-PBE0 has nearly HSE06's share of exact exchange in this host, so their agreement is little test.", "DD-PBE0": {"overlap_of_the_atoms'_spins": 0.99, "shells_with_the_same_sign_of_a": "6 of 6", "same_strongest_shell": true, "mean_change_in_the_largest_principal_value_percent": 2}, "r²SCAN": {"overlap_of_the_atoms'_spins": 0.96, "shells_with_the_same_sign_of_a": "6 of 6", "same_strongest_shell": true, "mean_change_in_the_largest_principal_value_percent": 14}, "PBEsol": {"overlap_of_the_atoms'_spins": 0.87, "shells_with_the_same_sign_of_a": "6 of 6", "same_strongest_shell": true, "mean_change_in_the_largest_principal_value_percent": 32}}, "host_crystal": {"space_group": "I4_1/amd", "primitive_cell_Å": ["3.2906 3.2906 2.9854", "-3.2906 -3.2906 2.9854", "3.2906 -3.2906 -2.9854"], "supercell_matrix": [[3, 1, 1], [-1, 0, 2], [-2, -3, -2]], "nearest_image_Å": 13.7}, "run_times": ["a rough start in PBEsol or PBEsol+U, an HSE06 relaxation, and the couplings in HSE06 and then in the three other methods, in VASP (179 atoms): 13,634 s on 16 vCPUs (AMD EPYC)."]}